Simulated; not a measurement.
{"formula": "Zr2CrPt", "space_group": "P4/mmm", "property": "relaxed structure and formation energy", "method": {"name": "r²SCAN", "program": "dft", "known_error": "On magnetic metals in our tests, it missed measured formation enthalpies by 0.08 eV per atom and volumes by 2% on average. Its competing phases and elements may have used any of our builds. Put on one zero, their energies agreed within 0.13 meV per atom in nine of ten, but about one magnetic run in fifty ended in another state."}, "notes": ["A learned potential took the relaxation's first steps, and DFT finished it. No distortion of lower symmetry was looked for, except any that an order of spins or orbitals brings, so the crystal may be unstable against one.", "The values with spin–orbit coupling rest on a further run, with no atom moved and the spins started along c. All the others leave it out.", "The hull is built from a list of measured and predicted phases of these elements, in the same method. Most of those were relaxed by a learned potential and then loosely by DFT, which in a few left the potential's cell as it was.", "In our tests the cohesive energies of 22 transition metals missed by 0.4 eV per atom on average, and a compound carries its elements' errors in proportion.", "The states at the Fermi level are averaged over about 0.1 eV.", "The formation energy is relative to ω-Zr (lower in r²SCAN than its usual form), antiferromagnetic bcc Cr and fcc Pt.", "Our list of phases has no other structure of this formula, so none was compared.", "r²SCAN puts the magnetic metals Cr, Fe and Co too low in energy beside many of their compounds, so one that has been made can seem unstable, most of all where that element is among its competing phases. In our tests, the formation energies of CoSb, Co₂P, Zr₂Co, HfCo₂, FeGe, FeSi and Cr₃Si lay about 0.1 to 0.2 eV per atom above measured ones, but those of Pt's alloys with Cr or Fe (CrPt₃, FePt, FePt₃ and Fe₃Pt) lay about as far below.", "r²SCAN can give a metal moments that are too large, or that the real one lacks, and can choose the wrong order."], "caution": "Some of these results are doubtful; see the notes after them.", "values": {"formation_energy_eV_per_atom": -0.447, "energy_above_hull_meV_per_atom": 172, "cohesive_energy_eV_per_atom": 5.58, "band_gap_eV": 0.0, "states_at_fermi_level_per_eV_per_atom": 0.72, "unenhanced_sommerfeld_coefficient_mJ_per_K2_per_mol_of_atoms": 1.69, "density_g_per_cm3": 10.01, "volume_Å3_per_atom": 17.82, "magnetic_order": "ferromagnetic", "kind_of_order_is_decided_in_this_method": false, "net_moment_μB_per_formula_unit": 0.68, "formation_energy_with_spin_orbit_eV_per_atom": -0.44, "band_gap_with_spin_orbit_eV": 0.0, "states_at_fermi_level_with_spin_orbit_per_eV_per_atom": 0.75, "dimensions_of_bonding": 3, "is_polar": false, "nearest_neighbours_Å": {"Zr–Cr": 2.82, "Zr–Pt": 2.88}, "neighbours": {"Zr": "4 Cr at 2.82 Å, 4 Pt at 2.88 Å and 6 Zr (1 at 3.14, 4 at 3.32 and 1 at 3.34 Å)", "Cr": "8 Zr at 2.82 Å, 2 Pt at 3.24 Å and 4 Cr at 3.32 Å", "Pt": "8 Zr at 2.88 Å, 2 Cr at 3.24 Å and 4 Pt at 3.32 Å"}, "lowest_mixture_of_other_formulas": [{"formula": "Zr2Pt", "space_group": "I4/mcm", "share_of_atoms": 0.75, "formation_energy_eV_per_atom": -0.825, "structure_is_by_analogy": true}, {"formula": "Cr", "share_of_atoms": 0.25}], "energy_above_that_mixture_meV_per_atom": 172}, "structure": {"cell": {"a": 3.316, "c": 6.481}, "sites": [["Zr", "2g", 0, 0, 0.2425], ["Cr", "1c", 0.5, 0.5, 0], ["Pt", "1d", 0.5, 0.5, 0.5]], "relaxed_in": "r²SCAN", "before_relaxation": {"source": "a guess, made by putting other elements into a known structure and scaling its cell", "space_group": "P4/mmm", "cell": {"a": 3.32, "c": 6.443}, "sites": [["Zr", "2g", 0, 0, 0.2442], ["Cr", "1c", 0.5, 0.5, 0], ["Pt", "1d", 0.5, 0.5, 0.5]]}}, "notes_on_the_results": {"notes": ["The magnetic order is undecided, since the lowest states are too close to rank with confidence."]}, "run_times": {"relaxation_and_ground_state": ["The learned potential PET-OMat, first guess at the structure, which DFT may not use (4 atoms): 7 s on 4 vCPUs (Intel Xeon).", "r²SCAN single point, 13 runs: from 5 s (4 atoms, 576 k-points, light settings) to 39 s (16 atoms, 144 k-points, spin-polarised, light settings) on 4 vCPUs (AMD EPYC), summing to 4.1 min.", "r²SCAN single point, 2 runs (spin-polarised): 25 s (8 atoms, 1,568 k-points) and 52 s (16 atoms, 784 k-points) on 16 vCPUs (AMD EPYC).", "r²SCAN relaxation, 3 runs (4 atoms): from 11 s (512 k-points, 6 steps) to 25 s (486 k-points, spin-polarised, 8 steps) on 4 vCPUs (AMD EPYC), summing to 54 s.", "r²SCAN relaxation, 7 runs (spin-polarised): from 12 s (8 atoms, 256 k-points, 5 steps) to 27 s (16 atoms, 128 k-points, 5 steps) on 16 vCPUs (AMD EPYC), summing to 2.0 min.", "r²SCAN single point (4 atoms, 512 k-points, spin-polarised, light settings): 13 s on 4 vCPUs (AMD EPYC).", "r²SCAN single point with band energies (4 atoms, 3,136 k-points, bands at 269 k-points, spin-polarised): 11 s on 16 vCPUs (AMD EPYC).", "r²SCAN single point with density of states (4 atoms, 2,000 k-points, spin-polarised): 26 s on 4 vCPUs (AMD EPYC).", "r²SCAN+SOC single point with density of states (4 atoms, 2,000 k-points): 24 s on 16 vCPUs (AMD EPYC).", "Together these used 85 vCPU-minutes."]}}